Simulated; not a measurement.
{"formula": "ScNiRuSn", "space_group": "F-43m", "property": "relaxed structure and formation energy", "method": {"name": "r²SCAN", "program": "dft", "known_error": "On magnetic metals in our tests, it missed measured formation enthalpies by 0.08 eV per atom and volumes by 2% on average. Its competing phases and elements may have used any of our builds. Put on one zero, their energies agreed within 0.13 meV per atom in nine of ten, but about one magnetic run in fifty ended in another state."}, "notes": ["A learned potential took the relaxation's first steps, and DFT finished it. No distortion of lower symmetry was looked for, except any that an order of spins or orbitals brings, so the crystal may be unstable against one.", "The values with spin–orbit coupling rest on a further run, with no atom moved and the spins started along c. All the others leave it out.", "The hull is built from a list of measured and predicted phases of these elements, in the same method. Most of those were relaxed by a learned potential and then loosely by DFT, which in a few left the potential's cell as it was.", "In our tests the cohesive energies of 22 transition metals missed by 0.4 eV per atom on average, and a compound carries its elements' errors in proportion.", "The states at the Fermi level are averaged over about 0.1 eV.", "Our list of phases has no other structure of this formula, so none was compared.", "r²SCAN puts grey tin, the reference for Sn, about 0.1 eV per atom too far below white tin, the metal (against the real difference in Mehl et al., arXiv:2010.07168). So a metal's formation energy can be about 0.1 eV too high for each Sn atom, as our fit to measured intermetallics also finds, with a wide scatter. That changes its energy above the hull only where elemental Sn is a competing phase.", "r²SCAN can give a metal moments that are too large, or that the real one lacks, and can choose the wrong order."], "structure": {"cell": {"a": 6.323}, "sites": [["Sc", "4a", 0, 0, 0], ["Ni", "4c", 0.25, 0.25, 0.25], ["Ru", "4d", 0.75, 0.75, 0.75], ["Sn", "4b", 0.5, 0.5, 0.5]], "relaxed_in": "r²SCAN", "before_relaxation": {"source": "a calculated one from the Open Quantum Materials Database", "space_group": "F-43m", "cell": {"a": 6.355}, "sites": [["Sc", "4a", 0, 0, 0], ["Ni", "4c", 0.25, 0.25, 0.25], ["Ru", "4d", 0.75, 0.75, 0.75], ["Sn", "4b", 0.5, 0.5, 0.5]]}}, "values": {"formation_energy_eV_per_atom": -0.49, "energy_above_hull_meV_per_atom": 47, "cohesive_energy_eV_per_atom": 5.05, "band_gap_eV": 0.0, "states_at_fermi_level_per_eV_per_atom": 0.38, "unenhanced_sommerfeld_coefficient_mJ_per_K2_per_mol_of_atoms": 0.89, "density_g_per_cm3": 8.5, "volume_Å3_per_atom": 15.8, "magnetic_order": "ferromagnetic", "kind_of_order_is_decided_in_this_method": true, "net_moment_μB_per_formula_unit": 0.99, "formation_energy_with_spin_orbit_eV_per_atom": -0.487, "band_gap_with_spin_orbit_eV": 0.0, "states_at_fermi_level_with_spin_orbit_per_eV_per_atom": 0.39, "dimensions_of_bonding": 3, "is_polar": false, "nearest_neighbours_Å": {"Ni–Sn": 2.74, "Sc–Ni": 2.74, "Sc–Ru": 2.74}, "neighbours": {"Sc": "4 Ni at 2.74 Å, 4 Ru at 2.74 Å and 6 Sn at 3.16 Å", "Ni": "4 Sn at 2.74 Å, 4 Sc at 2.74 Å and 6 Ru at 3.16 Å", "Ru": "4 Sc at 2.74 Å, 4 Sn at 2.74 Å and 6 Ni at 3.16 Å", "Sn": "4 Ni at 2.74 Å, 4 Ru at 2.74 Å and 6 Sc at 3.16 Å"}, "lowest_mixture_of_other_formulas": [{"formula": "ScRu2Sn", "space_group": "Fm-3m", "share_of_atoms": 0.5, "formation_energy_eV_per_atom": -0.535, "structure_is_from": "the Materials Project"}, {"formula": "Sc3Ni4Sn3", "space_group": "P3m1", "share_of_atoms": 0.312, "formation_energy_eV_per_atom": -0.634, "structure_is_from": "our own calculations"}, {"formula": "ScNi4Sn", "space_group": "F-43m", "share_of_atoms": 0.188, "formation_energy_eV_per_atom": -0.379, "structure_is_from": "the Materials Project"}], "energy_above_that_mixture_meV_per_atom": 47}, "notes_on_the_results": {"notes": ["The formation energy is relative to hcp Sc (ferromagnetic in r²SCAN, unlike the real metal; the moments lower that metal by about 40 meV per Sc atom), ferromagnetic fcc Ni, hcp Ru and grey Sn."]}, "run_times": {"relaxation_and_ground_state": ["The learned potential PET-OMat, first guess at the structure, which DFT may not use (4 atoms): 7 s on 4 vCPUs (AMD EPYC).", "r²SCAN single point, 9 runs: from 5 s (4 atoms, 8×8×8 k-mesh, light settings) to 46 s (16 atoms, 128 k-points, spin-polarised, light settings) on 4 vCPUs (AMD EPYC), summing to 2.9 min.", "r²SCAN single point (16 atoms, 128 k-points, spin-polarised, light settings): 21 s on 16 vCPUs (AMD EPYC).", "r²SCAN relaxation, 4 runs: from 11 s (4 atoms, 9×9×9 k-mesh, 4 steps) to 19 s (4 atoms, 15×15×15 k-mesh, 4 steps) on 4 vCPUs (AMD EPYC), summing to 61 s.", "r²SCAN relaxation, 3 runs (spin-polarised): from 14 s (4 atoms, 15×15×15 k-mesh, 4 steps) to 28 s (8 atoms, 294 k-points, 8 steps) on 16 vCPUs (AMD EPYC), summing to 69 s.", "r²SCAN single point (4 atoms, 8×8×8 k-mesh, spin-polarised, light settings): 14 s on 4 vCPUs (AMD EPYC).", "r²SCAN single point with band energies (4 atoms, 15×15×15 k-mesh, bands at 132 k-points, spin-polarised): 33 s on 4 vCPUs (AMD EPYC).", "r²SCAN single point with density of states (4 atoms, 13×13×13 k-mesh, spin-polarised): 25 s on 4 vCPUs (AMD EPYC).", "r²SCAN+SOC single point with density of states (4 atoms, 13×13×13 k-mesh): 22 s on 16 vCPUs (AMD EPYC).", "Together these used 51 vCPU-minutes."]}}